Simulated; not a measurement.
{"formula": "HoMnCu4P3", "space_group": "Pnma", "property": "orbital make-up of the electronic states", "method": {"name": "r²SCAN, with Löwdin's projections of the states", "program": "our DFT code", "known_error": "In our tests on 61 crystals, our DFT code and VASP agreed within 0.05 eV on a centre and 1 point on a share nine times in ten, but another choice of orbitals often changes a share by 10 to 60% of itself, and typically moves a centre by 0.1 eV, or by 0.3 for an early metal's d and 0.7 for a metal's p."}, "notes": ["Our DFT code projects the states on free atoms' orbitals, made orthogonal by Löwdin's method, and our own script averages over energy, so counts and shares are approximate.", "A shell's centre is the mean energy of the middle 80% of its filled states, over all its element's atoms, and its marks are the means around their 10% and 90% points. Its count includes its share of the bonds, so a formally empty shell has one too.", "Energies are from the Fermi level, and states are counted down to −12 eV, or −17 for Ho 5d and P 3p. A shell may have gaps between its marks, so its centre is a mean and needn't be a level. Weight in a distant band can pull a mark far out, and the centre too.", "Densities of states are of both spins, and are converged to about 5%, except beside narrow peaks and in dips. Those at the Fermi level are averaged over about 0.1 eV, so beside a steep edge they take in its tail.", "The rest of the states lies in shells that aren't named, such as most elements' outer s, or in no orbital, as between the atoms. Most metals' empty p shells aren't projected on, so their neighbours' counts and shares take in part of that weight.", "The d shell of Ho is wide enough to take in part of the neighbours' states, so its weight in the filled states and at the Fermi level can be too high.", "The remaining notes are on the crystal's structure and ground state.", "Ho is calculated as trivalent, with its 4f electrons held in the core, so their moment and levels are left out. Its PAW file is pslibrary's, regenerated with an added f projector that was set by agreement with VASP.", "r²SCAN can give a metal moments that are too large, or that the real one lacks, and can choose the wrong order."], "caution": "The crystal's structure or ground state is in some doubt; see the notes after the results.", "values": {"filled_shells": {"Ho 5d": {"electrons_per_atom": 2.3, "centre_eV": null, "lower_mark_eV": null, "upper_mark_eV": -1.1}, "Mn 3d": {"electrons_per_atom": 5.6, "centre_eV": -3.53, "lower_mark_eV": -5.5, "upper_mark_eV": -1.5}, "Cu 3d": {"electrons_per_atom": 9.7, "centre_eV": -3.96, "lower_mark_eV": -5.5, "upper_mark_eV": -2.5}, "P 3p": {"electrons_per_atom": 4.2, "centre_eV": -4.71, "lower_mark_eV": -7.3, "upper_mark_eV": -1.3}}, "states_at_the_fermi_level_per_eV_per_atom": 0.047, "mean_states_per_eV_per_atom_in_ranges_from_the_fermi_level": {"−1.5 to 0 eV": 0.29, "−0.3 to 0 eV": 0.081, "0 to 0.3 eV": 0.089, "0 to 1.5 eV": 0.34}, "shares_at_the_fermi_level_percent": {"P 3p": 35, "Ho 5d": 20, "Cu 3d": 17, "Mn 3d": 15, "the rest": 13}, "states_at_the_fermi_level_per_eV_per_atom_of_its_element": {"Ho 5d": 0.087, "Mn 3d": 0.062, "Cu 3d": 0.018, "P 3p": 0.049}}, "structure": {"cell": {"a": 12.551, "b": 3.761, "c": 10.81}, "sites": [["Ho", "4c", 0.2084, 0.25, 0.0792], ["Mn", "4c", 0.4811, 0.25, 0.208], ["Cu", "4c", 0.1789, 0.25, 0.7838], ["Cu", "4c", 0.1956, 0.25, 0.3701], ["Cu", "4c", 0.435, 0.25, 0.9597], ["Cu", "4c", 0.4943, 0.25, 0.5878], ["P", "4c", 0.122, 0.25, 0.5784], ["P", "4c", 0.3709, 0.25, 0.755], ["P", "4c", 0.3847, 0.25, 0.4053]], "relaxed_in": "r²SCAN", "starting_structure": "a calculated one from the Materials Project"}, "ground_state": {"method": "r²SCAN", "program": "our DFT code", "energy_above_hull_meV_per_atom": 0, "magnetic_order_without_4f_moments": "antiferromagnetic"}, "notes_on_the_results": {"notes": ["Part of Ho 5d lies far down, among the s bands, which pull its lower mark down to −10.6 eV, and can pull its centre too, which comes out at −4.23 eV, so neither is given as a value.", "Within 1.5 eV of the Fermi level the density of states, per eV and atom and averaged over about 0.1 eV, is highest (0.56) at the upper end of that range. Within 1.5 eV of the Fermi level it is lowest (0.047) at the Fermi level.", "The remaining notes are on the crystal's structure and ground state.", "The ground state's bands, in r²SCAN, touch or overlap only slightly, and that functional can close a real gap."]}, "run_times": {"this_property": ["Our DFT code, r²SCAN single point with density of states (36 atoms, 120 k-points, 648-point k-mesh for the density of states, spin-polarised): 31 min on 16 vCPUs (Intel Xeon)."]}}